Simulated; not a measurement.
{"property": "capture of carriers at a defect's level", "host": "monoclinic HfO₂", "formula": "HfO2", "space_group": "P2_1/c", "defect": "an interstitial H next to an interstitial O", "symbol": "H_i–O_i", "level": "(+1/0)", "series": ["Capture at the levels of H_i–O_i in monoclinic HfO₂", "Capture at the (+1/0) level of H_i in monoclinic HfO₂, alone and with a neighbouring defect", "Capture at the (+1/0) level of O_i in monoclinic HfO₂, alone and with a neighbouring defect"], "method": "Every value is calculated by DFT, and not measured, in our plane-wave PAW DFT code. Each is under its method's name: the screened hybrid HSE06; DD-r²SCAN, which is r²SCAN with a share of 1/ε∞ = 0.22 of unscreened exact exchange; the middle-range hybrid HISS; or plain r²SCAN, whose gap is too narrow. The cell has 144 sites, on r²SCAN's lattice, with one mean-value k-point and smooth cutoffs centred on 510 eV (HSE06 and HISS) and 540 eV (DD-r²SCAN and r²SCAN). Each charge's start came from a search of many sites, shapes and spins in r²SCAN and HSE06, on an earlier build. HSE06 relaxed those starts. To find two states that a downhill path joins, one charge's structure is then given the other charge and relaxed. Each method relaxed both states at those spins, and followed each along the line through the minima, with closed shells kept unpolarised. Lower electronic states were searched for at both minima's structures, and not at the other points. The points take a looser SCF tolerance than the default, which moved a test's energy by under 0.2 meV. Where the carrier leaves its orbital on the defect, the difference of the two curves is extended as a straight line. Levels have Kumagai and Oba's correction (Phys. Rev. B 89, 195205), and count from that method's own band edges. The ions beyond the cell are added, as a second vibration that a point charge displaces, to the relaxation energies, Huang–Rhys factors, light, barriers and cross-sections. Cross-sections follow Alkauskas, Yan and Van de Walle (Phys. Rev. B 90, 075202), on each method's anharmonic curves. All take HSE06's electron–phonon coupling with the bands within 26 meV of the edge, uncorrected for the cell's charge, and a point charge's Sommerfeld factor at HSE06's harmonic mean mass. That analysis is by our own code. There is no spin–orbit coupling, dispersion term, vibrational entropy or narrowing of the gap by vibrations.", "lab_check": {"result": "This kind missed most of the marks that were set before it was compared with measurements. Only its levels passed. The figures are HSE06's, mostly for Si, Ge and GaN, and no gate oxide or silicon nitride was checked.", "levels": "Passed in HSE06 and DD-r²SCAN, and missed in the other two. 55 of 57 were found, and missed by 0.13 eV on average (10% of the gap), and by up to 0.67. DD-r²SCAN's missed by 0.13, HISS's by 0.18 and r²SCAN's by 0.28. Differences within a host missed by 0.14 eV, which is 90% of their mean size, though those over 0.2 eV had the right sign in 93% of pairs. The only three in oxides (Ga₂O₃ and ZnO) were all about 0.4 eV too shallow (34 to 71% of their depth). HSE06's gaps of GaN and AlN are 8% too narrow, and the other hybrids' 5 to 16% too wide. Oxides' gaps may be further off.", "relaxation_energies": "Missed. 20 were too large by 0.17 eV on average (53% of the measured mean), as an offset and not a factor, and the other hybrids' were larger still. In GaN about 0.07 eV of that comes from how the measured ones are defined. Changes within a host were good to 28%, and those over 0.1 eV had the right sign in 96% of pairs. Ten phonon energies were 37% too low, largely as they leave out the ions beyond the cell.", "light": "Missed. All 16 energies were too low, by 0.45 eV on average (17%; DD-r²SCAN's missed by 12% and HISS's by 11%) and by up to 1.3 in ZnO, though changes over 0.2 eV within a host all had the right sign. Ten widths in GaN were within 11% on average, but their order was unreliable.", "cross_sections": "Missed badly. 30 of 44 got a value. The 16 that release under three times their relaxation energy were off by a median factor of 10, and by up to 10⁵. The other 14 were off by a median factor of about 6,000, and by up to 10¹⁰ or more, nearly all too low, as were all 7 at attractive centres.", "barriers": "Missed. The cross-sections' own had a value for only 11, which missed by 0.02 eV on average, or as much as their size. Of the 16 classical barriers on the curves, 8 were under 0.1 eV, and the rest were 0.12 to 2.3 eV. So a high barrier or a small cross-section here doesn't show that the real capture is slow."}, "known_error": "A random sample, of 69 levels of 25 defects, was repeated in HSE06 in a cell about twice as large, at one k-point. In gaps over 2 eV the levels moved by 0.3% of the gap on average, the relaxation energies by 1.5% of their mean and the barriers by 5% of theirs. In narrower gaps those were 1.3%, 7% and 27%, the last mostly in a few cases. Cross-sections typically moved under twofold, but at worst by over 10⁵ (in Ge). By the later, fuller set of those repeats, about one in nine distances between the minima, and one in seven Huang–Rhys factors, moved by 10% or more. Searching 26 crossings in all coordinates changed their barriers by about 20% of their mean, and lowered 5 by over 0.1 eV. In a small cell, VASP's HSE06 repeated 172 sums of the two relaxation energies to 0.3% of their mean in the wider gaps, and to 0.5% in the narrower. In one more it ended in another electronic state, and was 55% higher. A barrier that rests on an extended curve is rough. Searching 61 defects again, with three times the random moves, found a lower state at 7 of their 183 stable charges (4%).", "definitions": "Q is the mass-weighted distance along the straight line from the higher charge's minimum (x = 0) to the lower's (x = 1). A charge's relaxation energy is its energy at the other's structure above its own minimum. Its phonon energy is from the cell's curvature along Q about that minimum, and its Huang–Rhys factor counts the phonons in its relaxation. A barrier on the curves is the least classical energy at which the two states meet, with the carrier at its band's edge. Tunnelling or a crossing off the line can make a real activation energy far lower, and a repulsive centre's field adds to it. Marcus's is (released − λ)²/4λ, for the mean relaxation energy λ, where the two are within twofold. A capture is inverted if it releases more than the final charge's relaxation energy. Light's energies are vertical ones, between the level and that band's edge. They're given where they lie in the gap and both charges keep the carrier on the defect, and don't show that it glows. A width is at half height, for a Gaussian. It takes one vibration along the line for all those in the cell, and so is narrower than they would give wherever soft and stiff ones both take part. A cross-section is for direct capture by many phonons alone, into one final structure, and is the coefficient over √(3kT/m), with the density-of-states mass. It leaves out capture through excited or hydrogen-like states, other vibrations, Auger capture and light, so a real one can be far larger. The carrier is taken to be in its band, though many oxides trap holes by themselves. A host's atom between the sites, with an empty site beside it, has sometimes just swung aside by about 1 Å, with its bonds whole. A small v is a vacancy.", "notes_with_values_in_HSE06_unless_they_name_another_method": ["In this host HSE06 traps a hole with no defect, about 0.11 eV from its band's edge. So a defect binds one only by as much as its level is deeper than that.", "Some of these results are doubtful; see the notes after them."], "band_gap_eV": {"HSE06": 5.72, "DD-r²SCAN": 6.58, "HISS": 6.58, "r²SCAN": 4.59}, "level_above_valence_band_eV": {"HSE06": 2.57, "DD-r²SCAN": 2.89, "HISS": 3.19, "r²SCAN": 1.58}, "distance_between_the_minima_u½Å": {"HSE06": 4.54, "DD-r²SCAN": 4.52, "HISS": 4.51, "r²SCAN": 4.64}, "longest_move_of_an_atom_Å": {"HSE06": 0.46, "DD-r²SCAN": 0.46, "HISS": 0.46, "r²SCAN": 0.46}, "part_of_each_relaxation_energy_from_ions_beyond_the_cell_eV": 0.28, "states": [{"charge": 1, "net_spin_μB": 0, "structure_in_HSE06": "One H lies between the sites, with 1 O at 0.97 Å. One O lies 0.94 Å from a 3-fold site of O, with 1 O at 1.46 Å and 2 Hf at 2.14 to 2.22 Å. Those two atoms are 3.43 Å apart.", "relaxation_energy_eV": {"HSE06": 2.8, "DD-r²SCAN": 2.89, "HISS": 3.25, "r²SCAN": 2.09}, "phonon_energy_meV": {"HSE06": 47, "DD-r²SCAN": 47, "HISS": 50, "r²SCAN": 42}, "Huang_Rhys_factor": {"HSE06": 57.0, "DD-r²SCAN": 59.0, "HISS": 63.0, "r²SCAN": 46.0}}, {"charge": 0, "net_spin_μB": 1, "structure_in_HSE06": "One H lies between the sites, with 1 O at 0.97 Å. One O lies between the sites, with 3 O at 2.01 to 2.57 Å and 3 Hf at 2.16 to 2.38 Å. Those two atoms are 3.31 Å apart.", "relaxation_is_a_rough_one_from_an_extended_curve_in": "HSE06, DD-r²SCAN, HISS and r²SCAN", "relaxation_energy_eV": {"HSE06": 3.91, "DD-r²SCAN": 4.04, "HISS": 4.36, "r²SCAN": 3.5}, "phonon_energy_meV": {"HSE06": 32, "DD-r²SCAN": 33, "HISS": 34, "r²SCAN": 30}, "Huang_Rhys_factor": {"HSE06": 120.0, "DD-r²SCAN": 120.0, "HISS": 120.0, "r²SCAN": 110.0}}], "electron_capture": {"reaction": "H_i–O_i(+1) + e⁻ → H_i–O_i(0)", "centre": "attractive", "energy_released_eV": {"HSE06": 3.15, "DD-r²SCAN": 3.69, "HISS": 3.39, "r²SCAN": 3.01}, "barrier_rests_on_an_extended_curve_in": "HSE06, DD-r²SCAN, HISS and r²SCAN", "barrier_on_the_curves_eV": {"HSE06": 0.04, "DD-r²SCAN": 0.01, "HISS": 0.06, "r²SCAN": 0.02}, "Marcus's_barrier_eV": {"HSE06": 0.0, "DD-r²SCAN": 0.0, "HISS": 0.01, "r²SCAN": 0.0}, "absorbed_light_that_frees_the_carrier_eV": {"DD-r²SCAN": 6.58}, "doubts_on_the_cross_section": "An attractive centre often captures much faster through its hydrogen-like states.", "direct_multiphonon_cross_section_at_300_K_cm²": {"HSE06": 9e-15, "DD-r²SCAN": 2.7e-14, "HISS": 4.6e-15, "r²SCAN": 2.1e-14}, "its_range_among_the_hybrids_in_decades": 0.8, "in_HSE06": {"coupling_eV_per_u½Å": 0.011, "coupling_taken_at": "H_i–O_i(0)", "Sommerfeld_factor_at_300_K": 10.0, "coefficient_at_300_K_cm³_per_s": 8.4e-08, "cross_section_cm²": {"150 K": 1.4e-14, "450 K": 7.2e-15}, "its_activation_energy_near_300_K_eV": -0.01}}, "hole_capture": {"reaction": "H_i–O_i(0) + h⁺ → H_i–O_i(+1)", "centre": "neutral", "energy_released_eV": {"HSE06": 2.57, "DD-r²SCAN": 2.89, "HISS": 3.19, "r²SCAN": 1.58}, "barrier_rests_on_an_extended_curve_in": "r²SCAN", "barrier_on_the_curves_eV": {"HSE06": 0.01, "DD-r²SCAN": 0.0, "HISS": 0.0, "r²SCAN": 0.09}, "Marcus's_barrier_eV": {"HSE06": 0.05, "DD-r²SCAN": 0.02, "HISS": 0.03, "r²SCAN": 0.13}, "no_cross_section": "No usable electron–phonon coupling was obtained."}, "agreement_between_methods": {"the_level_lies": {"in the gap's lower half": "HSE06, DD-r²SCAN, HISS and r²SCAN"}, "the_lower_barrier_on_the_curves_is": {"neither, within 0.05 eV or both too high": "HSE06 and DD-r²SCAN", "the hole's": "HISS", "the electron's": "r²SCAN"}, "the_electron's_capture_is": {"not inverted": "HSE06, DD-r²SCAN, HISS and r²SCAN"}, "the_hole's_capture_is": {"not inverted": "HSE06, HISS and r²SCAN", "inverted": "DD-r²SCAN"}, "range_of_λ_among_the_hybrids_as_percent_of_its_mean": 13}, "atoms_in_HSE06": {"orbital_that_takes_the_carrier": "By Löwdin's projections at x = 0.5 and one k-point, which can make like atoms differ, it has 42% on O3 (mostly p) and 41% on O1 (mostly p), and 2% on the half of the atoms that is furthest from the defect.", "bonds_and_near_distances_that_change_most_Å_from_+1_to_0": ["O3–O1 1.456 → 2.012", "Hf4–O1 2.913 → 2.377", "Hf5–O1 2.925 → 3.341", "Hf2–O11 2.136 → 2.291", "Hf1–O6 2.135 → 2.240", "O12–Hf4 2.124 → 2.216"], "columns": "atom | place at x = 0, in Å from the defect's middle | move to x = 1, in Å | moments at x = 0 and 1, in μB | Bader charges likewise", "nearest_atoms": ["O1 | 0.33 -1.09 -1.28 | -0.03 -0.09 0.45 | 0.00 0.41 | -0.73 -1.09", "H1 | -0.33 1.09 1.28 | -0.06 0.11 0.07 | 0.00 0.00 | 0.60 0.60", "O2 | -0.02 0.34 0.76 | -0.05 0.11 0.08 | 0.00 0.00 | -1.33 -1.33", "O3 | 0.81 -0.41 -2.48 | 0.00 0.08 -0.11 | 0.00 0.48 | -0.74 -1.04", "O4 | 0.70 2.66 1.47 | 0.03 0.06 -0.01 | 0.00 0.00 | -1.37 -1.37", "Hf1 | -0.66 0.81 -1.40 | 0.07 -0.10 0.01 | 0.00 0.00 | 2.77 2.77", "Hf2 | 2.31 -1.90 -1.87 | -0.18 0.08 0.05 | 0.00 0.00 | 2.78 2.79", "O5 | -2.09 2.16 2.36 | 0.01 0.00 -0.01 | 0.00 0.00 | -1.42 -1.42", "O6 | -1.69 2.27 -0.23 | 0.00 0.01 -0.01 | 0.00 0.00 | -1.41 -1.41", "Hf3 | 2.00 1.20 0.75 | -0.01 0.01 0.01 | 0.00 0.00 | 2.77 2.76", "O7 | 1.21 -3.51 -1.21 | 0.00 -0.04 -0.01 | 0.00 0.00 | -1.35 -1.35", "O8 | -0.34 -0.85 3.11 | 0.02 -0.01 -0.02 | 0.00 0.00 | -1.36 -1.36", "Hf4 | -1.10 -1.52 1.22 | 0.09 0.02 -0.10 | 0.00 0.03 | 2.78 2.78", "O9 | -2.17 -0.39 -0.41 | -0.03 0.01 -0.03 | 0.00 0.00 | -1.41 -1.41", "Hf5 | -0.20 -1.46 -4.14 | 0.00 0.03 0.01 | 0.00 0.00 | 2.77 2.77", "O10 | 1.03 0.01 -4.84 | 0.03 -0.03 -0.08 | 0.00 0.05 | -1.34 -1.33", "O11 | 3.85 -3.00 -2.85 | -0.03 0.02 0.01 | 0.00 0.00 | -1.41 -1.41", "O12 | -2.12 -2.99 2.36 | 0.01 0.00 -0.02 | 0.00 0.00 | -1.40 -1.41"]}, "curves_in_HSE06": {"columns": "x | Q in u½Å | the cell's energy in eV above its own minimum, of H_i–O_i(+1) | of H_i–O_i(0). Brackets mark a point that the curve leaves out, as one charge's electrons are changing their state there or before it, and a dash one that wasn't obtained.", "points": ["-0.56 | -2.57 | 2.651 | (5.730)", "-0.44 | -2.00 | 1.442 | (4.524)", "-0.31 | -1.40 | 0.632 | (3.719)", "-0.19 | -0.85 | 0.212 | (3.302)", "0.00 | 0.00 | 0.000 | (3.092)", "0.25 | 1.14 | 0.272 | 1.952", "0.50 | 2.27 | 0.912 | 0.786", "0.75 | 3.41 | 1.713 | 0.176", "1.00 | 4.54 | 2.515 | 0.000", "1.22 | 5.53 | (3.114) | 0.112", "1.51 | 6.85 | (3.724) | 0.576", "1.81 | 8.21 | – | 1.417", "2.09 | 9.49 | – | 2.666"]}, "host_crystal": {"primitive_cell_Å": ["5.1136 0.0000 -0.0068", "0.0000 5.1816 0.0000", "-0.8647 0.0000 5.2237"], "supercell_matrix": [[-1, 2, -1], [1, 2, 1], [2, -1, -1]], "nearest_image_Å": 12.4, "means_over_directions_in_r²SCAN": {"optical_permittivity": 4.55, "static_permittivity": 17.6, "mean_longitudinal_optical_phonon_meV": 83}, "masses_of_one_band_and_valley_in_HSE06": {"electron": {"density_of_states": 1.6, "harmonic_mean": 1.3}, "hole": {"density_of_states": 3.1, "harmonic_mean": 2.7}}}, "notes_on_the_results": {"notes_with_values_in_HSE06_unless_they_name_another_method": ["At the other charge's structure H_i–O_i(+1) has a lower electronic state than the one whose values are given: by 0.09 eV in HSE06 (net spin 0 μB), 0.26 eV in DD-r²SCAN (net spin 2 μB), 0.31 eV in HISS (net spin 0 μB) and 0.13 eV in r²SCAN (net spin 0 μB).", "This H_i–O_i(0) lies 0.06 eV above the lowest that was found at that charge. The level between the two charges' lowest states is at 2.51 eV from the valence band's edge.", "H_i–O_i(0) is never the lowest charge (a negative U), by at least 0.45 eV: +1 and -1 are equal at 2.06 eV from the valence band's edge.", "When the lowest H_i–O_i(0) was given a hole, it relaxed to a state 0.80 eV above the lowest H_i–O_i(+1).", "In r²SCAN the relaxation energy of H_i–O_i(+1) is from a calculated point that the curves leave out, where the carrier has partly spread. The extended curve passes above it, at 2.35 eV, since the spreading lowers that point and the extension can overshoot, so the hole's barrier is rough."]}, "run_times": ["HSE06 relaxation and search for lower electronic states in our DFT code, 4 runs (146 atoms): 29 to 48 s each on one H100.", "HSE06 in our DFT code: both charges' relaxations, the points of both curves, and the searches for lower electronic states (146 atoms): 266 s on one H100.", "HSE06 relaxation of the perfect supercell, and band edges in the primitive cell, in our DFT code (144 atoms): 19 s on one H200.", "HSE06 electron–phonon couplings with the band edges in our DFT code (146 atoms): 119 s on one H100.", "DD-r²SCAN in our DFT code: both charges' relaxations, the points of both curves, and the searches for lower electronic states (146 atoms): 394 s on one H100.", "DD-r²SCAN relaxation of the perfect supercell, and band edges in the primitive cell, in our DFT code (144 atoms): 17 s on one H200.", "HISS in our DFT code: both charges' relaxations, the points of both curves, and the searches for lower electronic states (146 atoms): 438 s on one H100.", "HISS relaxation of the perfect supercell, and band edges in the primitive cell, in our DFT code (144 atoms): 49 s on one H200.", "r²SCAN in our DFT code: both charges' relaxations, the points of both curves, and the searches for lower electronic states (146 atoms): 1,483 s on 32 vCPUs (AMD EPYC 9755).", "r²SCAN relaxation of the perfect supercell, and band edges in the primitive cell, in our DFT code (144 atoms): 20 s on 32 vCPUs (AMD EPYC)."]}